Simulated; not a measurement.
{"formula": "Al2O3", "space_group": "Pna2_1", "property": "point defect", "of": {"defect": "Gd on Al's site", "site": ["Al", "4a", 0.1732, 0.0305, 0]}, "method": {"name": "HSE06 supercell at one k-point, with the atoms held where r²SCAN left them after a search in PBEsol, and corrected for its size, with the 4f electrons of Gd held in the core, as many as Gd³⁺ has", "program": "VASP 6.6.1, with our DFT code for the band gap and the permittivities, and pydefect 0.10.1 for the correction", "known_error": "This sort of defect wasn't checked systematically, but donors' levels deeper than 0.1 eV were 0.3 eV from measured ones on average, and anion vacancies' 0.5 eV; any level at which the 4f shell of Gd gains or loses an electron is missing, and so is any charge that needs one; it binds localised holes less deeply than our study in r²SCAN, by up to 2 eV in the widest gaps."}, "notes": ["The 4f electrons of Gd are held in the core, so any band edge, level or trapping that they would bring is left out.", "An electron that might trap itself beside it wasn't sought. Only the nearest neighbours are listed, so longer bonds may be left out.", "The remaining notes are on the crystal's structure and ground state.", "A real form can lie above another if it is made at high pressure or temperature. DFT can also misrank two forms, as r²SCAN puts rutile above anatase, and hcp Co above bcc.", "The gap in r²SCAN is typically 20 to 30% too narrow, by our tests."], "caution": "Some of these results are doubtful; see the notes after them.", "values": {"host_band_gap_eV": 7.0, "stable_charges": [1, 0], "transition_levels": [{"charges": "+1/0", "above_valence_band_eV": 0.66, "below_conduction_band_eV": 6.34}]}, "structure": {"cell": {"a": 4.837, "b": 8.312, "c": 8.937}, "sites": [["Al", "4a", 0.1732, 0.0305, 0], ["Al", "4a", 0.1837, 0.66, 0.0098], ["Al", "4a", 0.1861, 0.346, 0.7881], ["Al", "4a", 0.177, 0.3476, 0.2007], ["O", "4a", 0.0204, 0.8243, 0.1288], ["O", "4a", 0.0216, 0.4881, 0.6353], ["O", "4a", 0.0186, 0.1685, 0.1411], ["O", "4a", 0.1567, 0.6686, 0.3742], ["O", "4a", 0.157, 0.999, 0.4054], ["O", "4a", 0.1567, 0.3388, 0.3997]], "relaxed_in": "r²SCAN", "starting_structure": "a measured one from the Crystallography Open Database"}, "ground_state": {"method": "r²SCAN", "program": "our DFT code", "energy_above_hull_meV_per_atom": 25, "magnetic_order": "none"}, "notes_on_the_results": {"notes": ["Charges from +2 to −2 were calculated, in a supercell of 80 atoms whose images lie 9.6 Å apart. There, at one mean-value k-point, away from Γ, VASP relaxed 17 defect structures with PBEsol, and then, with r²SCAN, the best at each charge that the defect held. A relaxation stops, often at its first step in the second functional, once it is predicted to gain under 4 meV more in the first or 8 meV in the second, and that gain is counted. One that runs out of steps may have up to 50 meV left. The size correction (after Kumagai and Oba) uses a static permittivity of 11.0 to 11.5 by axis. Of three sites it is on the one that is lowest at a charge of 0, by 0.14 and 1.20 eV in PBEsol. Its other charges were started only there, and on another site its levels may differ. Of the four sites that Al has, only three were calculated.", "VASP then ran HSE06 on three of the defect's structures and on the perfect cell, with the atoms held. Those are the states that were stable in r²SCAN or might become so, and the hybrid hasn't tested any other charge. The valence-band top is the perfect cell's highest level, moved by r²SCAN's step from its k-point to the true top, and the gap of 7.0 eV is HSE06's by our DFT code.", "As the Fermi level rises through the gap, the defect's charge goes from +1 to 0. (+1/0) lies 0.66 eV above the valence-band top and 6.34 eV below the conduction-band bottom. No negative state was found to be stable in the gap (though the crossing (0/−1) lies only 0.27 eV inside the conduction band).", "Counting from the valence-band top, the study from r²SCAN's energies, in the same gap, has (+1/0) at 1.52 eV. That study's energy at a charge of +1 isn't plain r²SCAN's, whose self-interaction tends to spread a carrier. The trapped hole's energy is taken from its orbital, as calculated in the same structure without that carrier.", "At a charge of 0, it has 6 O at 2.07 to 2.49 Å, where Al had 6 O at 1.81 to 2.19 Å, and lies 0.3 Å off the site. At a charge of +1, with one unpaired electron and 75% of the atoms' spin on one O, it has 6 O at 2.06 to 2.48 Å, where Al had 6 O at 1.81 to 2.19 Å.", "With self-interaction taken out, the study in r²SCAN traps a hole 1.52 eV from the valence-band top, at a charge of +1. Methods can differ by half an eV or more on such a carrier, even on one structure.", "HSE06 often makes so wide a gap too narrow, by a few tenths of an eV or, in the widest, by over 2 eV, so levels may lie further from one edge or both than is given, and one just inside the true gap may be missed.", "The remaining notes are on the crystal's structure and ground state.", "The crystal lies 25 meV per atom above another structure of this formula, a measured one (COD 2300448) in space group R-3c."]}, "run_times": {"this_property": ["Our DFT code, r²SCAN single point (40 atoms, 24 k-points): 17 s on 4 vCPUs (AMD EPYC).", "Our DFT code, HSE06 single point (40 atoms, 16 k-points): 67 s on 16 vCPUs (AMD EPYC).", "Our DFT code, r²SCAN single point with band energies (40 atoms, 54 k-points, bands at 4 k-points): 10 s on 16 vCPUs (AMD EPYC).", "Our DFT code, r²SCAN DFPT Γ-point phonons, permittivity and Born charges with their ground state (40 atoms, 24 k-points, further k-points of its own for the field's response): 94 s on 16 vCPUs (AMD EPYC).", "pydefect, finite-size charge corrections, 25 runs: 1 to 3 s each on 4 vCPUs, summing to 48 s.", "Its runs, timed or not, include those on the perfect crystal, and the semilocal search for the defect's structures."]}}